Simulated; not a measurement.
{"formula": "IrSb3", "space_group": "Im-3", "property": "sound speeds, the Debye temperature, and rough estimates of the thermal conductivity", "method": {"name": "Christoffel's equation for sound, starting from the crystal as relaxed in optB86b-vdW", "program": "VASP 6.6.1", "run_in": "optB86b-vdW", "by_quantity": ["Debye temperature, longitudinal speed of sound, transverse speed of sound: optB86b-vdW, from the elastic constants"], "in_general": "The elastic constants, from strained cells in the ground state's own method, give the speeds and the Debye temperature. Cahill's model gives the conductivity of a glass, and Slack's formula a rough one for the crystal, with no scattering calculated and the anharmonicity guessed from Poisson's ratio. In our test on 51 measured crystals, with r²SCAN's elastic constants, Slack's was typically off by a factor of 2.6, either way. The ground state's own program gives the stresses. Our own scripts fit the elastic constants to them, and apply the published formulas."}, "values": {"longitudinal_sound_speed_of_a_polycrystal_in_km/s": 4.49, "shear_sound_speed_of_a_polycrystal_in_km/s": 2.59, "Debye_mean_of_the_sound_speeds_in_km/s": 2.87, "highest_sound_speed_in_any_direction_in_km/s": 4.72, "lowest_sound_speed_in_any_direction_in_km/s": 2.41, "acoustic_impedance_of_a_polycrystal_in_MRayl": 40.8, "Debye_temperature_from_the_elastic_constants_in_K": 290, "least_lattice_thermal_conductivity_at_300_K_by_Cahill's_model_in_W/(m_K)": 0.59, "lattice_thermal_conductivity_at_300_K_by_Slack's_formula_in_W/(m_K)": null}, "structure": {"cell": {"a": 9.347}, "sites": [["Ir", "8c", 0.25, 0.25, 0.25], ["Sb", "24g", 0, 0.1537, 0.3398]], "relaxed_in": "optB86b-vdW", "starting_structure": "a measured one from the Crystallography Open Database"}, "notes_on_the_results": {"notes": ["Sound, from the elastic constants by VASP's optB86b-vdW: in a polycrystal 4.49 km/s lengthwise and 2.59 in shear, from a bulk modulus of 102 GPa, a shear modulus of 60.9 GPa and a density of 9.07 g/cm³. Its acoustic impedance is 40.8 MRayl.", "The three waves' speeds in km/s are 4.72, 2.41 and 2.41 along a. Over all directions they range from 2.41 to 4.72.", "Debye temperature: 290 K, from a mean speed of 2.87 km/s, which is over the single crystal's directions and weights the slowest waves most.", "Cahill's model gives 0.59 W/(m K) at 300 K for the conductivity that its lattice would have as a glass, which is roughly the least that it could have.", "In optB86b-vdW it is a metal, whose electrons carry and scatter heat, so Slack's estimate is left out."]}, "run_times": {"this_calculation": ["The learned potential PET-OMat, finite-difference Hessian to precondition DFT's relaxation, 2 runs (16 atoms): 12 to 13 s each on 4 vCPUs (AMD EPYC).", "VASP, optB86b-vdW relaxation in a fixed cell for the elastic constants, 2 runs (16 atoms, 7×7×7 k-mesh, 4 steps): 30 to 34 min each on 32 vCPUs (Intel Xeon).", "Together these used 34 vCPU-hours."]}}